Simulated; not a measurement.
{"material": "Pt₇Cu on 4H-SiC(0001)", "family": "contacts to silicon carbide", "design": {"semiconductor": "4H-SiC", "face": "(0001)", "contact": "Pt7Cu"}, "name": "Pt₇Cu on 4H-SiC(0001)", "semiconductor": "4H-SiC", "semiconductor_face": "(0001)", "contact": "Pt7Cu", "contact_structure": "relaxed from COD 9017665", "contact_space_group": "Fm-3m", "spin": "none, so any magnetic order is left out", "terminating_element": null, "segregated_element": null, "method": "Periodic cells of alternating semiconductor and contact, each with two interfaces and its own orientation of the contact, which takes the strain. The learned potential PET-MAD chose each cell's endings and arrangement. Our DFT code then relaxed all but the semiconductor's middle in r²SCAN (PAW, 480 eV). A barrier joins r²SCAN's Fermi level to the bulk's HSE06 band edges through the electrostatic potential in that middle, with spin–orbit coupling in the valence edge. It is the named face's, and the interface energy is the mean of that face's and the opposite one's. The interface energy is against the bulk semiconductor and the strained contact, whose strain energy is the learned potential's, at the chemical potentials given, which are in the middle of any range that is left free, and against the pure element for any added atoms. That with no reservoir has each cell at the potentials that favour it least, of those that the two crystals allow. A relaxation has settled once its forces are under 0.12 eV/Å and the next step promises under 0.03 eV, or once they are under 0.35 eV/Å and two steps have gained under 0.03 eV.", "check_against_measurements": {"summary": "This method failed its comparison with measurements on such contacts. Against 8 published barriers of cleanly laid or reacted contacts on bare 6H-SiC, it was 0.39 eV off (root mean square), and 0.18 eV too high on average. Seven more, on oxygen-covered 3C-SiC, were 0.71 eV too low. Over all 15, the difference between two contacts was 0.51 eV off, which is worse than the 0.41 eV of predicting none, and had the right sign in only 12 of 23 pairs that differ by 0.2 eV or more. Most compounds, and interface energies, are unchecked. The calculated gaps are 0.11 to 0.14 eV under the measured ones in Hara's thesis (Kyoto University). So these values are this method's, and aren't known to be a real contact's.", "properties": {}}, "notes": ["on this polar face the barrier is rough, as the potential's slope in the semiconductor's middle is followed in a straight line to the face", "every interface is clean and at 0 K; the search lets the outer 3 to 4 Å of each crystal mix, which for a reactive metal can take up most or all of the contact, as that may be only 11 Å thick", "the search is short and can miss the lowest arrangement, and the barriers have no image lowering or band bending", "the k-mesh is shifted to leave out the zone's centre, so states at a band's very edge aren't sampled; a negative barrier means that the Fermi level lies in the band, and its size is rough", "VASP supplied the band edges' small steps from the k-mesh to the true extrema, and the spin–orbit shift", "the search could add or remove outer atoms, so the element that meets the contact needn't be the one that usually ends this face"], "caution": "Some of these results are doubtful; see the notes after them.", "electron_barrier_eV": 1.97, "hole_barrier_eV": 1.17, "hse06_band_gap_eV": 3.14, "interface_energy_J_per_m2": -0.79, "interface_energy_with_no_reservoir_J_per_m2": -0.11, "values_are": "means over the cells", "cells_without_a_result": 0, "barrier_standard_error_eV": 0.27, "barrier_standard_error_is": "from the 0.27 eV by which such a contact's cells usually scatter", "chemical_potentials_against_the_elements_eV": {"Si": -0.36, "C": -0.36, "Pt": -0.05, "Cu": -0.36}, "cells": [{"contact_face": "(111)", "contact_strains_percent": [-3.5, -3.5], "area_angstrom2": 24.6, "formula": "C27Cu2Pt20Si32", "electron_barrier_eV": 1.97, "hole_barrier_eV": 1.17, "interface_energy_J_per_m2": -0.79, "rough_electron_barrier_at_the_opposite_face_eV": 0.86, "k_mesh": [6, 6, 1], "largest_force_eV_per_angstrom": 0.064, "relaxation_settled": true, "thickest_mixed_layer_angstrom": 1.2, "contact_atoms": 22, "contact_atoms_over_3.6_angstrom_from_the_semiconductors": 9, "structure_from_the_learned_potential": {"lattice_angstrom": [[0.0, 5.327, 0.0], [-4.614, -2.664, 0.0], [2.352, 2.72, 38.932]], "species": ["Cu", "Pt", "Pt", "Pt", "Si", "Pt", "Pt", "Pt", "Si", "Si", "Si", "C", "C", "C", "Si", "Si", "Si", "C", "C", "C", "Si", "Si", "Si", "C", "C", "C", "Si", "Si", "Si", "C", "C", "C", "Si", "Si", "Si", "C", "C", "C", "Si", "Si", "Si", "C", "C", "C", "Si", "Si", "Si", "C", "C", "C", "Si", "Si", "Si", "C", "C", "C", "Si", "Si", "Si", "C", "C", "C", "Si", "Si", "Si", "Pt", "Pt", "Pt", "Si", "Pt", "Pt", "Pt", "Pt", "Cu", "Pt", "Pt", "Pt", "Pt", "Pt", "Pt", "Pt"], "cartesian_positions_angstrom": [[-2.239, 2.422, -16.726], [-4.63, -1.48, -16.554], [-2.25, -0.196, -16.447], [-4.542, 1.175, -16.303], [-3.065, 3.55, -14.901], [-3.084, 1.412, -13.842], [-0.331, 1.948, -13.773], [-1.229, -0.698, -13.76], [-3.078, -0.361, -12.248], [-1.862, 2.832, -12.233], [-4.294, 2.837, -12.234], [-3.079, -0.002, -10.399], [-1.542, 2.662, -10.389], [-4.614, 2.661, -10.39], [-1.535, 4.442, -9.76], [-4.62, -0.886, -9.758], [-3.078, 1.767, -9.756], [-1.537, 4.439, -7.882], [-3.078, 1.77, -7.879], [-4.617, -0.888, -7.88], [-3.076, 3.549, -7.24], [-1.539, 0.885, -7.236], [-4.615, 0.886, -7.236], [-1.536, 0.886, -5.35], [-3.075, -1.778, -5.353], [-4.613, 0.886, -5.35], [-4.612, -0.89, -4.719], [-1.537, 4.437, -4.72], [-3.074, 1.774, -4.72], [-4.614, -0.888, -2.836], [-1.538, 4.44, -2.836], [-3.076, 1.776, -2.836], [-3.076, 0.0, -2.205], [0.0, 0.0, -2.205], [-1.538, 2.664, -2.205], [-3.076, 0.0, -0.312], [0.0, 0.0, -0.312], [-1.538, 2.664, -0.312], [-4.614, -0.888, 0.312], [-1.538, 4.44, 0.312], [-3.076, 1.776, 0.312], [-4.614, -0.888, 2.199], [-1.538, 4.44, 2.199], [-3.076, 1.776, 2.199], [-1.538, 0.888, 2.83], [-3.076, -1.776, 2.83], [-4.614, 0.888, 2.83], [-1.537, 0.886, 4.722], [-3.077, -1.774, 4.723], [-4.611, 0.889, 4.723], [-4.618, -0.885, 5.353], [-1.537, 4.435, 5.352], [-3.071, 1.779, 5.352], [-0.007, 1.783, 7.238], [-1.537, 4.432, 7.236], [-3.067, 1.783, 7.236], [-4.613, 2.666, 7.859], [-3.074, 0.003, 7.858], [-1.537, 2.666, 7.911], [-4.613, 2.668, 9.727], [-3.076, 0.004, 9.729], [-1.538, 2.668, 9.85], [-3.114, 1.758, 10.42], [-4.574, -0.907, 10.419], [-1.536, -0.838, 10.42], [-1.531, -0.383, 12.719], [-4.178, -1.136, 12.719], [-3.508, 1.532, 12.722], [-1.534, 2.669, 13.345], [-4.606, 2.675, 15.265], [-4.593, 0.021, 15.303], [-2.314, -1.316, 15.31], [-2.297, 1.327, 15.31], [-3.047, 0.002, 17.659], [-3.046, 2.683, 17.687], [-0.747, 1.329, 17.683], [-0.734, 3.993, 17.678], [-1.467, 2.622, 20.069], [-1.476, -0.054, 20.027], [-3.773, 1.266, 19.989], [-3.768, -1.382, 20.056]]}, "structure_relaxed_in_r2scan": {"lattice_angstrom": [[0.0, 5.327, 0.0], [-4.614, -2.664, 0.0], [2.274, 2.628, 38.963]], "species": ["Cu", "Pt", "Pt", "Pt", "Si", "Pt", "Pt", "Pt", "Si", "Si", "Si", "C", "C", "C", "Si", "Si", "Si", "C", "C", "C", "Si", "Si", "Si", "C", "C", "C", "Si", "Si", "Si", "C", "C", "C", "Si", "Si", "Si", "C", "C", "C", "Si", "Si", "Si", "C", "C", "C", "Si", "Si", "Si", "C", "C", "C", "Si", "Si", "Si", "C", "C", "C", "Si", "Si", "Si", "C", "C", "C", "Si", "Si", "Si", "Pt", "Pt", "Pt", "Si", "Pt", "Pt", "Pt", "Pt", "Cu", "Pt", "Pt", "Pt", "Pt", "Pt", "Pt", "Pt"], "cartesian_positions_angstrom": [[-2.192, 2.496, -16.779], [-4.59, -1.403, -16.601], [-2.204, -0.167, -16.439], [-4.469, 1.254, -16.346], [-3.085, 3.538, -14.919], [-3.105, 1.405, -13.845], [-0.335, 1.917, -13.751], [-1.255, -0.728, -13.758], [-3.088, -0.377, -12.246], [-1.874, 2.822, -12.229], [-4.3, 2.816, -12.235], [-3.086, -0.014, -10.392], [-1.552, 2.652, -10.38], [-4.621, 2.651, -10.384], [-1.544, 4.43, -9.759], [-4.627, -0.898, -9.759], [-3.086, 1.76, -9.754], [-1.543, 4.434, -7.874], [-3.082, 1.764, -7.871], [-4.622, -0.894, -7.874], [-3.082, 3.545, -7.241], [-1.543, 0.881, -7.236], [-4.62, 0.881, -7.237], [-1.54, 0.883, -5.348], [-3.078, -1.78, -5.35], [-4.617, 0.884, -5.348], [-4.616, -0.892, -4.719], [-1.54, 4.436, -4.719], [-3.078, 1.772, -4.72], [-4.614, -0.888, -2.836], [-1.538, 4.44, -2.836], [-3.076, 1.776, -2.836], [-3.076, 0.0, -2.205], [0.0, 0.0, -2.205], [-1.538, 2.664, -2.205], [-3.076, 0.0, -0.312], [0.0, 0.0, -0.312], [-1.538, 2.664, -0.312], [-4.614, -0.888, 0.312], [-1.538, 4.44, 0.312], [-3.076, 1.776, 0.312], [-4.614, -0.888, 2.199], [-1.538, 4.44, 2.199], [-3.076, 1.776, 2.199], [-1.538, 0.888, 2.83], [-3.076, -1.776, 2.83], [-4.614, 0.888, 2.83], [-1.538, 0.887, 4.72], [-3.078, -1.774, 4.72], [-4.612, 0.89, 4.72], [-4.618, -0.884, 5.351], [-1.538, 4.436, 5.351], [-3.072, 1.78, 5.35], [-0.007, 1.782, 7.234], [-1.538, 4.434, 7.234], [-3.07, 1.782, 7.233], [-4.614, 2.666, 7.854], [-3.076, 0.003, 7.854], [-1.539, 2.666, 7.904], [-4.613, 2.668, 9.726], [-3.078, 0.005, 9.726], [-1.539, 2.666, 9.845], [-3.111, 1.759, 10.416], [-4.58, -0.904, 10.413], [-1.539, -0.844, 10.408], [-1.511, -0.385, 12.7], [-4.178, -1.126, 12.709], [-3.492, 1.532, 12.72], [-1.531, 2.68, 13.303], [-4.588, 2.695, 15.265], [-4.573, 0.04, 15.306], [-2.294, -1.298, 15.306], [-2.278, 1.346, 15.324], [-3.03, 0.003, 17.669], [-3.029, 2.673, 17.688], [-0.718, 1.344, 17.682], [-0.731, 4.005, 17.67], [-1.487, 2.603, 20.079], [-1.499, -0.079, 20.013], [-3.797, 1.241, 19.984], [-3.791, -1.406, 20.05]]}}], "notes_on_the_results": {"notes": ["a negative interface energy may mean that the two crystals gain by reacting, or may come from where a free chemical potential was put in its range. The barrier is that of the arrangements found, and another search could give a different one", "the search could add or remove atoms at the chemical potentials given, as if from a reservoir, and the interface energy includes what that gained; had the two crystals been their only source, with pure elements left over, the same cells would give −0.11 J/m², or less if those elements reacted in turn"]}, "run_times": ["structure search with the learned potential PET-MAD (81 atoms): 498 s on 16 vCPUs (Intel Xeon).", "r²SCAN relaxation in our DFT code (81 atoms): 77 s on 16 vCPUs (AMD EPYC).", "r²SCAN single point in our DFT code (81 atoms): 239 s on 16 vCPUs (AMD EPYC)."]}